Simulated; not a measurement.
{"formula": "Co3Sn4", "space_group": "C2/m", "property": "Raman spectrum", "method": {"name": "harmonic modes at Γ, from force constants by displacements in r²SCAN", "program": "The DFT code, with our own scripts for the modes and their symmetries", "known_error": "In our tests on 8 metals, half of 23 measured Raman lines were met within 2.1%, but three were 13 to 15% off."}, "notes": ["The lines' areas aren't calculated.", "Scattering by magnons is left out.", "The k-points can move a metal's low modes far: in our tests a denser mesh raised one by half in one metal, and made a large imaginary one real in another.", "Wavevectors q are in the reciprocal axes of the conventional cell.", "The values leave out spin–orbit coupling.", "The remaining notes are on the crystal's structure and ground state.", "r²SCAN puts the magnetic metals Cr, Fe and Co too low in energy beside many of their compounds, so one that has been made can seem unstable, most of all where that element is among its competing phases. r²SCAN puts grey tin, the reference for Sn, about 0.1 eV per atom too far below white tin, the metal (against the real difference in Mehl et al., arXiv:2010.07168). So a metal's formation energy can be about 0.1 eV too high for each Sn atom, as our fit to measured intermetallics also finds, with a wide scatter. That changes its energy above the hull only where elemental Sn is a competing phase.", "r²SCAN can give a metal moments that are too large, or that the real one lacks, and can choose the wrong order."], "caution": "Some of these results are doubtful; see the notes after them.", "values": {"lines_allowed_by_symmetry": 9, "strongest_line_cm-1": null, "strongest_line_percent_of_area": null, "strongest_line_efficiency_1e-9_per_cm_per_sr": null, "total_efficiency_1e-9_per_cm_per_sr": null, "lines": [{"frequency_cm-1": 65, "symmetry": "Bg", "kinetic_energy_and_motion": "Sn 61%, Co 39%"}, {"frequency_cm-1": 112, "symmetry": "Ag", "kinetic_energy_and_motion": "Sn 87%"}, {"frequency_cm-1": 127, "symmetry": "Bg", "kinetic_energy_and_motion": "Sn 95%"}, {"frequency_cm-1": 136, "symmetry": "Ag", "kinetic_energy_and_motion": "Sn 96%"}, {"frequency_cm-1": 149, "symmetry": "Ag", "kinetic_energy_and_motion": "Sn 71%, Co 29%"}, {"frequency_cm-1": 160, "symmetry": "Ag", "kinetic_energy_and_motion": "Sn 99%"}, {"frequency_cm-1": 176, "symmetry": "Bg", "kinetic_energy_and_motion": "Co 57%, Sn 43%"}, {"frequency_cm-1": 177, "symmetry": "Ag", "kinetic_energy_and_motion": "Co 79%, Sn 21%"}, {"frequency_cm-1": 212, "symmetry": "Ag", "kinetic_energy_and_motion": "Co 74%, Sn 26%"}], "optical_modes_by_where_symmetry_allows_them": {"Raman": "6Ag + 3Bg", "infrared": "3Au + 6Bu"}}, "structure": {"cell": {"a": 12.385, "b": 3.99, "c": 5.271, "beta": 105.34}, "sites": [["Co", "2a", 0, 0, 0], ["Co", "4i", 0.2205, 0, 0.3632], ["Sn", "4i", 0.1692, 0, 0.8276], ["Sn", "4i", 0.4346, 0, 0.6961]], "relaxed_in": "r²SCAN", "starting_structure": "a calculated one from the Alexandria database"}, "ground_state": {"method": "r²SCAN", "program": "dft", "energy_above_hull_meV_per_atom": 70, "magnetic_order": "antiferromagnetic"}, "notes_on_the_results": {"notes": ["In frozen waves, with the same functional and other k-points, the mode nearest to the one at 65 cm⁻¹ lies at 87, so that frequency is doubtful.", "In r²SCAN the crystal has no gap, so any laser would be in resonance.", "Its harmonic spectrum, by frozen waves, has a mode of 539i cm⁻¹ at q = (1/4, 1/4, 0). Harmonic force constants are symmetric, but those from this crystal's frozen waves depart from that by up to 4.6 eV/Å², where under 0.01 is usual. So the waves' forces are unsound, perhaps because the electrons didn't keep one state as the atoms moved, and they don't show whether the crystal would distort. The same may have spoilt the numbers here. r²SCAN can invent an imaginary mode in a magnetic metal: in our test it gave a stable ferromagnet (hcp Co) a large one, in two programs."]}, "run_times": {"this_property": ["r²SCAN finite-difference Γ-point phonons with their ground state (14 atoms, 400 k-points, spin-polarised): 1.9 h on 16 vCPUs (Intel Xeon)."]}}